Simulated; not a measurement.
{"formula": "Cr3Mn2Ga2", "space_group": "R-3m", "property": "magnetic moments under pressure", "method": {"name": "r²SCAN, from cells of slightly less and more volume with the shape and atoms relaxed, at 0 K", "program": "dft", "known_error": "In our tests of r²SCAN on three strongly magnetic metals, the net moment's fall with pressure was within 12% of the measured one in two of them, but three times too small in YFe₂, and in 29 crystals whose d ln m/d ln V was 1 or more, another meta-GGA found no magnetic order in half, and typically differed by a factor of two in the rest."}, "notes": ["r²SCAN can give V, Cr or Mn moments that are too large, or that the real metal lacks, and may then make it far too soft. In one test, on ten metals in which a third or more of the atoms were of those elements and had at least 1 μB, three bulk moduli were 24 to 43% below the measured ones, and the rest within 18%.", "The remaining notes are on the crystal's structure and ground state.", "r²SCAN puts the magnetic metals Cr, Fe and Co too low in energy beside many of their compounds, so one that has been made can seem unstable, most of all where that element is among its competing phases.", "r²SCAN can give a metal moments that are too large, or that the real one lacks, and can choose the wrong order.", "r²SCAN's large moments on Cr made several metals' volumes over 5% too large in our tests."], "structure": {"cell": {"a": 4.302, "c": 18.549}, "sites": [["Cr", "3a", 0, 0, 0], ["Cr", "6c", 0, 0, 0.149], ["Mn", "6c", 0, 0, 0.2847], ["Ga", "6c", 0, 0, 0.4277]], "relaxed_in": "r²SCAN", "starting_structure": "a calculated one from the Alexandria database"}, "values": {"log_moment_slope_with_log_volume": 0.93, "hydrostatic_bulk_modulus_GPa": 92.4}, "ground_state": {"method": "r²SCAN", "program": "dft", "energy_above_hull_meV_per_atom": 44, "magnetic_order": "antiferromagnetic"}, "notes_on_the_results": {"notes": ["With 2% less and more volume (steps of 0.02 in ln V), and the shape and atoms relaxed, in the same magnetic order, the pressure changes by +1.93 and −1.77 GPa, which is a bulk modulus of 92.4 GPa. Each 1% of volume changes a by 0.34% and c by 0.33%.", "The integral of the spin density's size, which is 2.54 μB per atom, changes by −1.90% when squeezed and by +1.81% when stretched, so d ln m/d ln V is 0.93."]}, "run_times": {"this_property": ["r²SCAN relaxation in a fixed cell, 5 runs (14 atoms, 578 k-points, spin-polarised): from 16 s (2 steps) to 65 s (3 steps) on 16 vCPUs, summing to 2.6 min."]}}